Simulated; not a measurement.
{"material": "amorphous SiO₂/largely crystalline HfO₂ with an oxide layer of 50% Pr and 50% W", "family": "dipole layers between amorphous silica and largely crystalline hafnia", "design": {"dopant": "Pr", "codopant": "W", "share": 50}, "added_cations_1e14_per_cm2": {"Pr": 3.63, "W": 3.63}, "method": "Learned potentials made this structure. NEP89 quenched the two films, and PET-MAD relaxed them, and then, with every mass set to 25 u, melted the middle of the stack at 5000 K, held it at 3200 K for 4.5 ps, cooled it to 1400 K in 9 ps and then to 100 K, and relaxed it. r²SCAN in our DFT code at 500 eV (PAW, Γ point, dipole correction) then relaxed it for up to 12 steps, towards 0.12 eV/Å. Atoms tagged 0 stayed where the potentials put them, and those tagged 2 moved as one body. The undoped stacks' and crystalline oxides' values were calculated beforehand in our DFT code, with the same PAW files. A threshold shift is the vacuum step of a blank, which is the same stack with a layer of HfO₂, less this stack's. The learned potential is poor for open 4f shells, so it melted La in place of Pr, and only the DFT relaxation tells the two apart. There Pr is trivalent, with its 4f electrons held in the core, so their levels are left out of the gap.", "check_against_measurements": "This method missed its check: for six elements, differences between mean shifts were 0.32 V off, where 0.25 was allowed and predicting no change gives 0.44. That supports a large change's direction, and not its size. The other quantities are unchecked. No measured shift was compared for Pr. No measured shift was compared for W.", "limits": "There is no silicon channel, gate metal or fixed charge, and the layer was put at the interface by hand. The potentials have no explicit long-range electrostatics. PET-MAD's energies favour large dipoles more than r²SCAN's do, so it probably exaggerates differences between layers. The slab's free faces can set its gap. The melt's height is fixed by an assumed volume for each oxide, which the added thickness mostly repeats.", "note": "This is one small glass. Its step scatters from glass to glass by 0.6 to 1.2 V, depending on the layer, so only the mean of many is a prediction. A state's shares are as our DFT code divides it among the atoms, and another division would give other shares.", "caution": "Some of these results are doubtful; see the notes after them.", "zero_of_the_shifts": "The blank only adds HfO₂ to HfO₂, which should shift nothing, yet its vacuum step lies 0.26 ± 0.05 V from that of the stack with no layer, for an unknown cause. So the zero of these shifts is unsure by about that much, and those from the blank were mostly more negative than the measured ones.", "threshold_shift_of_all_cells_V": {"mean": -0.408, "standard_error": 0.081, "cells": 127, "mean_from_the_stack_with_no_layer": -0.145}, "r2SCAN": {"vacuum_step_hafnia_less_silica_eV": -1.491, "slab_gap_eV": 3.905, "highest_filled_state_shares": {"O": 0.95, "Si": 0.0, "Hf": 0.04, "W": 0.0, "Pr": 0.01}, "lowest_empty_state_shares": {"O": 0.42, "Si": 0.01, "Hf": 0.02, "W": 0.53, "Pr": 0.02}, "threshold_shift_V": -0.433, "largest_force_left_eV_per_angstrom": 0.356, "dopants": {"Pr": {"effective_coordination_number": 6.03, "oxygen_bond_angstrom": 2.434, "share_of_its_oxygens_on_Si": 0.23, "share_of_its_oxygens_on_Hf": 0.36}, "W": {"effective_coordination_number": 4.11, "oxygen_bond_angstrom": 1.798, "share_of_its_oxygens_on_Si": 0.12, "share_of_its_oxygens_on_Hf": 0.29}}, "Si_O_Si_bridges": 45, "oxygens_on_one_Si": 6, "O_O_bonds": 0}, "structure_from_the_learned_potentials": {"cell_angstrom": [10.5, 10.5, 30.0], "elements": "O O O O O Si O Si O O O O Si O Si O Si O Si O O O O Si O Si Si Si O Si O O O Si O Si Si O Si Si O O Si O O Si O Si O O O O O O O Si Si O O O O Si O O O O O O Si O O Si O O O O Hf O Hf Hf Hf Hf O O O O O O O Hf O O O O O O Hf O Hf Hf O O O O O O Hf O O O O Hf O Hf O O O Hf O Hf O O O O Hf O O O O O Hf Hf Hf O O Hf Hf O O Hf O Hf Hf Hf W O O O O O O Pr O O O Pr O Pr O O O O Pr O W W O O W O", "tags": "11101000101010011001111111101001000111111101001000110011101000000100001011211122222121222121112122121111212211212121222222112212221211111211211211111111111111111111111111", "positions_angstrom": [[4.326, 1.713, 10.507], [2.061, 8.022, 10.036], [8.497, 5.969, 12.204], [7.817, 4.798, 8.011], [0.203, 4.287, 12.107], [1.522, 1.25, 6.26], [5.402, 3.393, 7.754], [4.64, 0.647, 6.391], [0.909, 1.646, 15.149], [2.52, 8.545, 5.44], [4.147, 4.749, 9.776], [1.077, 5.396, 6.74], [4.519, 0.425, 9.506], [9.558, 6.74, 7.972], [8.636, 4.002, 6.854], [9.557, 1.015, 9.499], [3.097, 9.659, 13.115], [3.071, 0.876, 6.146], [10.462, 2.067, 8.613], [4.705, 7.399, 10.378], [1.879, 8.645, 12.686], [7.615, 6.718, 9.814], [2.816, 0.502, 12.246], [9.91, 5.6, 11.507], [6.766, 8.039, 11.839], [1.082, 8.316, 11.308], [5.355, 8.626, 11.253], [1.106, 8.886, 6.157], [5.309, 8.81, 16.24], [4.436, 5.568, 5.759], [0.708, 10.421, 5.697], [0.709, 2.998, 9.73], [4.964, 9.688, 5.757], [10.241, 6.297, 6.552], [1.336, 2.779, 5.654], [8.107, 0.669, 13.506], [4.497, 5.856, 10.925], [8.338, 0.507, 11.895], [3.577, 1.911, 11.976], [9.746, 0.467, 11.045], [5.507, 6.277, 17.307], [9.612, 5.116, 9.996], [2.011, 4.146, 6.287], [10.478, 9.51, 11.033], [1.316, 8.785, 7.784], [4.153, 4.334, 8.238], [2.358, 3.036, 11.81], [5.995, 3.208, 6.229], [0.04, 7.7, 5.774], [4.352, 5.691, 7.379], [0.363, 6.886, 11.625], [4.117, 6.206, 14.893], [7.597, 3.036, 6.124], [9.241, 5.176, 5.885], [3.073, 10.213, 9.32], [0.823, 2.954, 11.322], [7.207, 6.545, 11.39], [9.753, 3.099, 7.595], [5.988, 5.492, 11.522], [5.626, 4.54, 5.364], [3.855, 8.33, 7.679], [4.02, 8.399, 6.049], [4.667, 7.1, 5.313], [5.421, 1.825, 5.625], [1.115, 1.322, 7.805], [5.535, 9.893, 10.257], [2.792, 3.655, 7.64], [5.012, 0.698, 7.975], [2.661, 8.774, 8.701], [3.067, 4.83, 5.245], [4.302, 2.41, 13.306], [8.626, 5.834, 8.94], [2.734, 4.158, 15.836], [5.835, 8.075, 20.925], [2.321, 1.868, 24.754], [9.218, 5.4, 21.078], [4.111, 9.152, 20.694], [5.846, 0.13, 21.12], [7.57, 8.266, 24.327], [2.319, 5.68, 23.232], [0.57, 8.267, 24.33], [0.571, 3.016, 24.329], [7.571, 6.793, 22.939], [9.243, 0.156, 21.045], [0.57, 9.518, 22.745], [0.589, 9.609, 16.255], [0.571, 1.545, 22.939], [5.821, 7.121, 24.753], [0.571, 4.268, 22.747], [5.793, 6.62, 19.34], [9.318, 9.56, 24.7], [2.737, 6.477, 17.259], [2.342, 5.358, 21.12], [7.962, 5.403, 15.32], [9.319, 1.868, 24.753], [2.065, 2.948, 20.288], [4.071, 8.266, 24.33], [7.569, 1.543, 22.939], [5.826, 1.339, 19.478], [5.82, 5.68, 23.231], [7.474, 7.798, 19.086], [0.558, 0.523, 19.225], [0.291, 6.011, 14.682], [6.78, 10.252, 13.972], [2.32, 7.119, 24.755], [1.311, 8.387, 18.798], [5.819, 0.43, 23.229], [9.32, 7.119, 24.754], [5.851, 2.822, 20.896], [9.502, 8.159, 20.54], [4.068, 4.266, 22.748], [0.721, 9.344, 20.523], [7.57, 9.517, 22.743], [2.373, 6.689, 19.401], [4.068, 9.516, 22.746], [4.191, 2.512, 19.048], [2.318, 9.561, 24.703], [2.319, 0.431, 23.23], [0.57, 6.794, 22.94], [9.32, 0.431, 23.228], [5.82, 1.87, 24.754], [5.819, 4.312, 24.705], [7.493, 0.046, 19.128], [0.548, 5.621, 19.227], [7.57, 3.015, 24.33], [4.07, 1.544, 22.94], [9.539, 6.92, 17.273], [4.07, 6.792, 22.943], [7.568, 4.267, 22.746], [2.317, 4.311, 24.706], [7.548, 3.982, 20.569], [9.32, 5.68, 23.23], [7.587, 9.184, 20.627], [4.02, 5.267, 19.168], [9.475, 2.936, 20.357], [2.555, 1.234, 19.2], [4.036, 3.932, 20.593], [9.32, 4.309, 24.703], [2.417, 0.145, 21.02], [9.152, 1.254, 19.256], [5.82, 9.561, 24.702], [0.553, 4.232, 20.679], [9.146, 6.612, 19.265], [4.07, 3.015, 24.331], [6.488, 10.018, 15.801], [8.048, 9.588, 16.398], [9.43, 10.405, 14.152], [3.2, 9.986, 14.683], [9.783, 4.124, 16.741], [4.103, 7.843, 19.082], [5.847, 5.346, 21.021], [2.874, 8.971, 16.897], [9.356, 1.35, 17.124], [2.349, 8.061, 21.012], [4.468, 9.006, 12.538], [3.606, 2.018, 15.559], [2.585, 0.83, 17.272], [2.25, 5.071, 13.698], [3.362, 5.832, 12.018], [5.175, 3.825, 16.372], [7.986, 2.024, 14.355], [7.43, 2.571, 18.88], [7.44, 3.205, 16.351], [4.228, 10.459, 19.122], [9.581, 5.685, 15.957], [4.119, 5.43, 16.46], [7.572, 5.274, 19.034], [5.95, 1.068, 16.59], [10.228, 0.509, 15.72], [0.136, 1.591, 11.831]]}, "structure_after_r2SCAN": {"cell_angstrom": [10.5, 10.5, 30.0], "elements": "O O O O O Si O Si O O O O Si O Si O Si O Si O O O O Si O Si Si Si O Si O O O Si O Si Si O Si Si O O Si O O Si O Si O O O O O O O Si Si O O O O Si O O O O O O Si O O Si O O O O Hf O Hf Hf Hf Hf O O O O O O O Hf O O O O O O Hf O Hf Hf O O O O O O Hf O O O O Hf O Hf O O O Hf O Hf O O O O Hf O O O O O Hf Hf Hf O O Hf Hf O O Hf O Hf Hf Hf W O O O O O O Pr O O O Pr O Pr O O O O Pr O W W O O W O", "tags": "11101000101010011001111111101001000111111101001000110011101000000100001011211122222121222121112122121111212211212121222222112212221211111211211211111111111111111111111111", "positions_angstrom": [[4.47, 1.592, 10.541], [2.135, 7.946, 10.006], [8.555, 5.851, 12.211], [7.817, 4.798, 8.011], [0.32, 4.243, 12.062], [1.522, 1.25, 6.26], [5.402, 3.393, 7.754], [4.64, 0.647, 6.391], [1.396, 1.178, 14.956], [2.52, 8.545, 5.44], [4.171, 4.686, 9.786], [1.077, 5.396, 6.74], [4.594, 0.338, 9.492], [9.558, 6.74, 7.972], [8.636, 4.002, 6.854], [9.569, 0.994, 9.473], [3.221, 9.507, 13.036], [3.071, 0.876, 6.146], [10.462, 2.067, 8.613], [4.815, 7.291, 10.282], [1.941, 8.576, 12.65], [7.625, 6.682, 9.838], [2.892, 0.41, 12.283], [9.978, 5.538, 11.487], [6.838, 7.952, 11.834], [1.152, 8.244, 11.27], [5.476, 8.518, 11.128], [1.106, 8.886, 6.157], [5.62, 8.265, 16.067], [4.436, 5.568, 5.759], [0.708, 10.421, 5.697], [0.72, 2.999, 9.698], [4.964, 9.688, 5.757], [10.241, 6.297, 6.552], [1.336, 2.779, 5.654], [8.366, 0.361, 13.476], [4.544, 5.799, 10.922], [8.449, 0.309, 11.849], [3.639, 1.789, 11.937], [9.836, 0.395, 10.982], [6.093, 5.67, 17.094], [9.623, 5.087, 9.975], [2.011, 4.146, 6.287], [10.617, 9.479, 10.927], [1.316, 8.785, 7.784], [4.153, 4.334, 8.238], [2.432, 2.898, 11.675], [5.995, 3.208, 6.229], [0.04, 7.7, 5.774], [4.352, 5.691, 7.379], [0.339, 6.881, 11.553], [4.705, 5.492, 14.672], [7.597, 3.036, 6.124], [9.241, 5.176, 5.885], [3.112, 10.184, 9.36], [0.864, 2.907, 11.276], [7.263, 6.442, 11.418], [9.753, 3.099, 7.595], [6.025, 5.408, 11.541], [5.626, 4.54, 5.364], [3.855, 8.33, 7.679], [4.02, 8.399, 6.049], [4.667, 7.1, 5.313], [5.421, 1.825, 5.625], [1.115, 1.322, 7.805], [5.659, 9.777, 10.121], [2.792, 3.655, 7.64], [5.012, 0.698, 7.975], [2.661, 8.774, 8.701], [3.067, 4.83, 5.245], [4.29, 2.404, 13.264], [8.626, 5.834, 8.94], [3.198, 3.625, 15.857], [6.374, 7.368, 20.716], [2.864, 1.12, 24.513], [9.755, 4.687, 20.844], [4.647, 8.457, 20.456], [6.36, -0.584, 20.85], [8.114, 7.518, 24.086], [2.863, 4.931, 22.991], [1.114, 7.519, 24.089], [1.114, 2.267, 24.088], [8.114, 6.044, 22.698], [9.773, -0.561, 20.828], [1.113, 8.769, 22.504], [1.029, 9.038, 15.918], [1.115, 0.796, 22.699], [6.365, 6.372, 24.512], [1.114, 3.519, 22.506], [6.33, 5.943, 19.118], [9.862, 8.812, 24.46], [3.301, 5.982, 17.018], [2.904, 4.659, 20.868], [8.475, 4.905, 15.211], [9.863, 1.12, 24.512], [2.591, 2.267, 20.076], [4.615, 7.517, 24.09], [8.113, 0.795, 22.698], [6.341, 0.622, 19.172], [6.363, 4.931, 22.99], [8.015, 7.086, 18.889], [1.07, -0.169, 19.037], [0.836, 5.476, 14.565], [7.05, 9.962, 13.977], [2.864, 6.371, 24.515], [1.851, 7.752, 18.565], [6.363, -0.318, 22.988], [9.864, 6.37, 24.514], [6.379, 2.107, 20.62], [10.044, 7.452, 20.324], [4.612, 3.517, 22.507], [1.243, 8.646, 20.304], [8.113, 8.768, 22.502], [2.912, 6.029, 19.145], [4.612, 8.767, 22.505], [4.697, 1.82, 18.812], [2.861, 8.812, 24.463], [2.863, -0.318, 22.989], [1.114, 6.045, 22.699], [9.864, -0.317, 22.987], [6.364, 1.122, 24.513], [6.363, 3.563, 24.465], [8.042, -0.658, 18.904], [1.094, 4.954, 18.998], [8.114, 2.267, 24.089], [4.614, 0.795, 22.7], [10.1, 6.374, 17.117], [4.613, 6.044, 22.702], [8.111, 3.518, 22.505], [2.861, 3.562, 24.465], [8.081, 3.262, 20.325], [9.864, 4.932, 22.99], [8.115, 8.482, 20.397], [4.538, 4.565, 18.856], [10.03, 2.242, 20.122], [3.054, 0.562, 19.035], [4.579, 3.25, 20.323], [9.863, 3.561, 24.462], [2.95, -0.567, 20.815], [9.688, 0.553, 19.053], [6.364, 8.813, 24.462], [1.097, 3.552, 20.442], [9.688, 5.916, 19.062], [4.614, 2.267, 24.09], [6.866, 9.45, 15.763], [8.415, 8.866, 16.217], [9.73, 10.055, 13.982], [3.529, 9.703, 14.596], [10.299, 3.57, 16.621], [4.659, 7.144, 18.895], [6.367, 4.621, 20.763], [3.267, 8.438, 16.692], [9.847, 0.744, 16.922], [2.87, 7.353, 20.772], [4.55, 8.922, 12.358], [4.066, 1.524, 15.545], [2.956, 0.268, 17.114], [2.749, 4.469, 13.62], [3.402, 5.828, 12.004], [5.677, 3.21, 16.237], [8.323, 1.7, 14.33], [7.978, 1.881, 18.68], [7.945, 2.75, 16.342], [4.698, 9.754, 18.858], [10.113, 5.129, 15.819], [4.66, 4.844, 16.296], [8.126, 4.548, 18.771], [6.435, 0.455, 16.725], [10.722, 0.011, 15.483], [0.18, 1.545, 11.79]]}, "notes_on_the_results": {"known_limit": "Where our DFT code holds a lanthanide's 4f shell in the core, it uses pslibrary's PAW files with an added f projector. That projector was set by agreement with VASP, so a repeat in VASP isn't wholly independent. "}, "run_times": ["melt and quench of 2 cells with the learned potential PET-MAD, 64 runs (170 atoms): 2,576 to 5,684 s each on 4 vCPUs (AMD EPYC, Intel Xeon).", "r²SCAN relaxation in our DFT code, 128 runs (170 atoms): 158 to 1,750 s each on 16 vCPUs (AMD EPYC, Intel Xeon).", "HSE06 single point in our DFT code, 4 runs (170 atoms): 580 to 999 s each on 16 vCPUs (AMD EPYC, Intel Xeon)."]}